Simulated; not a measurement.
{"formula": "Rb2O", "space_group": "Fm-3m", "property": "refractive index and optical absorption", "method": {"name": "r²SCAN+rVV10 by independent particles, moved to HSE06's gap, without excitons, local fields, phonons or spin–orbit coupling", "program": "dft", "known_error": "In our tests on 54 crystals with direct gaps over 1.2 eV, it missed the refractive index measured below the gap by 3% on average, while Abbe numbers were about a quarter too high, and absorption near the edge was often only half the measured."}, "notes": ["The onsets share the error of HSE06's gap. In our tests on 150 semiconductors to which it gave 1 to 4 eV, HSE06 missed the measured gap by 0.3 eV on average, and was up to about 1 eV too narrow in ionic ones.", "The remaining notes are on the crystal's structure and ground state.", "The gap in r²SCAN+rVV10 is typically 20 to 30% too narrow, by our tests."], "caution": "Some of these results are doubtful; see the notes after them.", "structure": {"cell": {"a": 6.692}, "sites": [["Rb", "8c", 0.25, 0.25, 0.25], ["O", "4a", 0, 0, 0]], "relaxed_in": "r²SCAN+rVV10", "starting_structure": "a measured one from the Crystallography Open Database"}, "values": {"refractive_index_at_long_wavelengths": 1.79, "electronic_permittivity": 3.2, "refractive_index_at_589_nm": 1.86, "abbe_number": 14, "onset_of_direct_absorption_at_1_per_μm_eV": 3.5, "onset_above_band_gap_eV": 0.72, "onset_of_direct_absorption_at_10_per_μm_eV": 3.9, "direct_absorption_at_589_nm_per_μm": 0, "efficiency_of_an_ideal_solar_cell_0.5_μm_thick_by_direct_absorption_percent": 0.9}, "ground_state": {"method": "r²SCAN+rVV10", "program": "dft", "energy_above_hull_meV_per_atom": 0, "magnetic_order": "none"}, "notes_on_the_results": {"notes": ["Every transition is moved up by 1.00 eV, which makes the least direct gap 3.50 eV, as in HSE06. The band gap in HSE06 is 2.78 eV, and without phonons nothing is absorbed between the two.", "The transition across r²SCAN+rVV10's least direct gap, at Γ, is allowed: its Kane energy 2|p|²/m is 3.2 eV, as a mean over polarisations. That is summed over the 3 transitions within about 0.03 eV of the lowest.", "Up to 10 eV, the mean ε₂, smoothed, has peaks of 8.2 at 4.6 eV, 2.9 at 7.3 eV and 2.2 at 9.4 eV.", "Sunlight (AM1.5G) offers 3.3 mA/cm² above the band gap of 2.78 eV, of which a film 500 nm thick on a mirror, with no reflection at its front, absorbs 0.4. With only the radiative loss of a perfect absorber with that gap, a film's efficiency would be 0.9%. That counts only direct absorption. With so indirect a gap a real film also absorbs with a phonon's help, as silicon does, and could be far more efficient."]}, "run_times": {"this_property": ["HSE06 single point with band energies (3 atoms, 5×5×5 k-mesh, bands at 2 k-points): 7 s on 16 vCPUs (AMD EPYC).", "r²SCAN+rVV10 single point with independent-particle optics, 2 runs (3 atoms, 6×6×6 k-mesh): 6 s (1 k-point for the optics, 7 empty bands) and 11 s (15 empty bands) on 4 vCPUs (AMD EPYC).", "Together these used 3.0 vCPU-minutes."]}}